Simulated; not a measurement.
{"formula": "YbCo4O8", "space_group": "C2/m", "property": "orbital make-up of the electronic states", "method": {"name": "r²SCAN+U (U = 2.3 eV on Co), with Löwdin's projections of the states", "program": "our DFT code", "known_error": "In our tests on eleven compounds of Cr to Ni, VASP's U, which acts on other orbitals than our DFT code's, gave the d states 1 to 9 points more of the valence edge, in one made the lowest empty state another band's, and moved the d states' centre up by up to 0.4 eV and the anion's p down by up to 0.6 in the five where those were compared, while another choice of orbitals often changes a share by 10 to 60% of itself."}, "notes": ["Our DFT code projects the states on free atoms' orbitals, made orthogonal by Löwdin's method, and our own script averages over energy, so counts and shares are approximate.", "A shell's centre is the mean energy of the middle 80% of its filled states, over all its element's atoms, and its marks are the means around their 10% and 90% points. Its count includes its share of the bonds, so a formally empty shell has one too.", "What a shell has below the lowest energy that is counted, as in the 2s bands of N, O and F, is left out, so its count can be short.", "Energies are from the valence-band top, and states are counted down to −12 eV. A shell may have gaps between its marks, so its centre is a mean and needn't be a level. Weight in a distant band can pull a mark far out, and the centre too.", "The U lowers the filled states of the shell that it acts on and raises the empty ones, so these figures depend on its size.", "The shares of the highest filled and the lowest empty state are means over any states that are degenerate with them. Those within 0.3 eV can differ, since a flatter band nearby can outweigh that state.", "The rest of the states lies in shells that aren't named, such as most elements' outer s, or in no orbital, as between the atoms. Most metals' empty p shells aren't projected on, so their neighbours' counts and shares take in part of that weight.", "The d shell of Yb is wide enough to take in part of the neighbours' states, so its weight in the filled states can be too high.", "These states are calculated without spin–orbit coupling, which would split Yb 4f.", "The remaining notes are on the crystal's structure and ground state.", "r²SCAN binds trivalent Yb too weakly, by about 0.6 eV for each Yb atom beyond its usual error, and divalent YbCl₂ by 0.4, in our tests against measurement. It also puts Yb's filled 4f levels too high, which narrows the gap of a compound of divalent Yb or closes it.", "Beside the open 4f shell of trivalent Ce, Eu or Yb, the gap in r²SCAN+U usually opens at the 4f levels, and was 4 to 8 times too narrow in our tests on five oxides.", "r²SCAN+U can choose the wrong magnetic order, or give one to a crystal that really has none.", "With a U, an order of the d orbitals can distort a crystal far more than it really does."], "caution": "The crystal's structure or ground state is in some doubt; see the notes after the results.", "structure": {"cell": {"a": 9.699, "b": 5.626, "c": 6.181, "beta": 122.75}, "sites": [["Yb", "2a", 0, 0, 0], ["Co", "2c", 0, 0, 0.5], ["Co", "2d", 0, 0.5, 0.5], ["Co", "4f", 0.25, 0.25, 0.5], ["O", "4i", 0.2258, 0, 0.6809], ["O", "4i", 0.2653, 0, 0.3071], ["O", "8j", 0.0163, 0.2457, 0.3059]], "relaxed_in": "r²SCAN+U (U = 2.3 eV on Co)", "starting_structure": "a guess, made by putting other elements into another crystal's structure, and relaxing or resizing it with learned potentials"}, "values": {"filled_shells": {"Yb 5d": {"electrons_per_atom": 1.0, "centre_eV": -4.1, "lower_mark_eV": -6.2, "upper_mark_eV": -1.5}, "Yb 4f": {"electrons_per_atom": 13.1, "centre_eV": -1.91, "lower_mark_eV": -3.0, "upper_mark_eV": -1.0}, "Co 3d": {"electrons_per_atom": 7.1, "centre_eV": -2.64, "lower_mark_eV": -5.7, "upper_mark_eV": -0.6}, "O 2p": {"electrons_per_atom": 4.9, "centre_eV": -3.5, "lower_mark_eV": -5.9, "upper_mark_eV": -0.9}}, "shares_within_0.3_eV_of_the_valence_band_top_percent": {"Co 3d": 53, "O 2p": 43, "Yb 4f": 2, "the rest": 1}, "shares_within_0.3_eV_of_the_conduction_band_bottom_percent": {"Yb 4f": 84, "O 2p": 9, "Co 3d": 6, "the rest": 1}, "shares_of_the_highest_filled_state_percent": {"Co 3d": 55, "O 2p": 43, "Yb 4f": 1, "the rest": 1}, "shares_of_the_lowest_empty_state_percent": {"Yb 4f": 82, "O 2p": 10, "Co 3d": 7, "the rest": 1}, "other_spins_edge_below_the_valence_band_top_eV": 0.02, "other_spins_edge_above_the_conduction_band_bottom_eV": 1.08, "top_and_bottom_have_opposite_spins": false}, "ground_state": {"method": "r²SCAN+U", "program": "our DFT code", "energy_above_hull_meV_per_atom": 79, "magnetic_order": "ferrimagnetic", "kind_of_order_is_decided_in_this_method": false}, "notes_on_the_results": {"notes": ["The remaining notes are on the crystal's structure and ground state.", "The crystal's relaxation began in space group R-3m with 13 atoms in the primitive cell, and didn't keep that symmetry.", "The magnetic order is undecided, since the runs disagree on how the lowest states rank.", "The electrons with a U may settle in several states, and this is the lowest that a search found in this cell.", "The ground state's band edges weren't searched for again with spin–orbit coupling, so its gap with that may be too wide."]}, "run_times": {"this_property": ["Our DFT code, r²SCAN+U single point with density of states, with its SCF unconverged (26 atoms, 144 k-points, 726-point k-mesh for the density of states, spin-polarised): 13 min on 16 vCPUs (Intel Xeon).", "Our DFT code, r²SCAN+U single point with density of states (26 atoms, 144 k-points, 726-point k-mesh for the density of states, spin-polarised): 18 min on 32 vCPUs (Intel Xeon).", "Together these used 13 vCPU-hours."]}}